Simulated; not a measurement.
{"formula": "Zr3TiN4", "space_group": "Pm-3m", "property": "Raman spectrum", "method": {"name": "harmonic modes at Γ, from force constants by displacements in r²SCAN", "program": "The DFT code, with our own scripts for the modes and their symmetries", "known_error": "In our tests on 8 metals, half of 23 measured Raman lines were met within 2.1%, but three were 13 to 15% off."}, "notes": ["The magnetic order has less symmetry than the atoms, and the modes are averaged over its domains, so any splitting that it causes is left out.", "Scattering by magnons is left out.", "The k-points can move a metal's low modes far: in our tests a denser mesh raised one by half in one metal, and made a large imaginary one real in another."], "caution": "Some of these results are doubtful; see the notes after them.", "values": {"lines_allowed_by_symmetry": 0, "strongest_line_cm-1": null, "strongest_line_percent_of_area": null, "strongest_line_efficiency_1e-9_per_cm_per_sr": 0, "total_efficiency_1e-9_per_cm_per_sr": 0, "lines": [], "optical_modes_by_where_symmetry_allows_them": {"infrared": "5T1u", "neither Raman nor infrared": "2T2u"}}, "structure": {"cell": {"a": 4.517}, "sites": [["Zr", "3c", 0, 0.5, 0.5], ["Ti", "1a", 0, 0, 0], ["N", "1b", 0.5, 0.5, 0.5], ["N", "3d", 0.5, 0, 0]], "relaxed_in": "r²SCAN", "starting_structure": "an ordered model of a disordered alloy, made by putting other elements into a structure from the Materials Project or the Crystallography Open Database and relaxing it with the learned potential PET-OMat"}, "ground_state": {"method": "r²SCAN", "program": "dft", "energy_above_hull_meV_per_atom": 63, "magnetic_order": "antiferromagnetic", "kind_of_order_is_decided_in_this_method": false}, "notes_on_the_results": {"notes": ["There is no first-order Raman line. Weaker scattering by pairs of phonons isn't calculated.", "Its harmonic spectrum, by frozen waves, isn't settled, since shifts of the atoms by about 0.003 Å changed the energy or the moments by more than harmonic forces allow. So its stability isn't known, and the same may have spoilt the numbers here.", "The remaining notes are on the crystal's structure and ground state.", "The magnetic order is undecided, since the lowest states are too close to rank with confidence. Only some starts reach its moments, and DFT often gives such a metal moments that the real one lacks, so this one's may not be real."]}, "run_times": {"this_property": ["r²SCAN finite-difference Γ-point phonons with their ground state (16 atoms, 448 k-points, spin-polarised): 12 min on 16 vCPUs (AMD EPYC)."]}}